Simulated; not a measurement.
{"formula": "ThRu", "space_group": "Cmcm", "property": "electron–phonon coupling and superconductivity", "method": {"name": "Harmonic phonons and their coupling to the electrons by linear response in r²SCAN, without spin–orbit coupling, and then the isotropic Eliashberg equations, with an assumed μ* of 0.13, the conventional value (arXiv:cond-mat/9604124), which we take at the phonons' root mean square energy", "program": "dft", "known_error": "In our tests on 39 superconductors it gave 0.3 to 5.5 times the measured transition temperature, and typically 1.3 times, on 20 its λ was typically 1.5 times the value inferred from experiment, and a few metals that hardly superconduct, or don't, got transitions of up to 12 K."}, "notes": ["The mesh of phonons stands for a supercell 16 Å wide. The electrons' smearing of 0.4 eV, with which the phonons were calculated, can hide a weak charge-density wave. For the sums over the Fermi surface, the phonons and their coupling were interpolated onto a much denser mesh.", "Spin–orbit coupling is left out, which may matter with Th.", "Our own script gets the gap at 0 K, which is Δ and not 2Δ, from the isotropic transition by Mitrović's fit, the coherence length from that gap, and the penetration depth from λ and the plasma energy, as means over directions for a crystal without defects."], "caution": "Some of these results are doubtful; see the notes after them.", "structure": {"cell": {"a": 3.852, "b": 11.773, "c": 3.936}, "sites": [["Th", "4c", 0, 0.136, 0.25], ["Ru", "4c", 0, 0.4073, 0.25]], "relaxed_in": "r²SCAN", "starting_structure": "a calculated one from the Materials Project"}, "values": {"electron_phonon_coupling_lambda": 0.46, "lambda_by_the_element_that_moves": {"Th": 0.21, "Ru": 0.25}, "three_lowest_branches_share_of_lambda_percent": 44, "most_strongly_coupled_share_of_the_zone_that_gives_half_of_lambda_percent": 37, "superconducting_temperature_K": 0.4, "superconducting_temperature_at_other_mu_star_K": {"0.10": 0.77, "0.16": 0.17}, "superconducting_temperature_anisotropic_K": 0.49, "superconducting_temperature_by_mcmillans_formula_K": 0.49, "superconducting_temperature_by_allen_and_dynes_formula_K": 0.49, "superconducting_gap_meV": 0.061, "london_penetration_depth_nm": 56, "coherence_length_nm": 1200, "sommerfeld_coefficient_with_phonon_enhancement_mJ_per_K2_per_mol_of_formula_units": 3.9, "states_of_both_spins_at_fermi_level_per_eV_per_atom": 0.57, "plasma_energy_eV": 4.3, "root_mean_square_fermi_speed_1e6_m_per_s": 0.52, "coupling_weighted_logarithmic_mean_phonon_energy_meV": 8.9, "coupling_weighted_root_mean_square_phonon_energy_meV": 11, "lambda_times_mean_square_phonon_energy_meV2": 59, "phonon_energy_below_which_half_of_lambda_lies_meV": 10, "highest_phonon_energy_meV": 21}, "ground_state": {"method": "r²SCAN", "program": "dft", "energy_above_hull_meV_per_atom": 0, "magnetic_order": "none"}, "notes_on_the_results": {"notes": ["The anisotropic transition temperature is from equations that let the gap vary over the Fermi surface, and follow the density of states away from the Fermi level. At a quarter of that temperature, the middle 90% of the states at the Fermi level have gaps of 0.048 to 0.100 meV, a spread of 74% of their mean. With a transition under 1 K, that spread is unsure, and isn't among the values.", "With an eighth of the points on the mesh for the Fermi surface, λ comes out within 1%, and the transition within 0.1 K. The full mesh's density of states is within 3% of the converged one. There were 2 runs, in which the phonons' mesh, the k-points and the Fermi surface's mesh stood for supercells of the following widths. At 11, 34 and 90 Å, the softest phonons depended much on their interpolation, and λ was 0.46. The run at 16, 33 and 99 Å gave this result. At q = (0, 0, 0.5), q = (0, 1, 0.5) and q = (0.5, 0.5, 0) in the reciprocal axes of the cell that is given, where a distortion would double the primitive cell, the phonons are merely interpolated, so an instability there could be missed. Plainly interpolated, some phonons would be imaginary, and only their correction on a finer mesh of k-points makes them real, so λ is rougher than usual."]}, "run_times": {"this_property": ["r²SCAN single point (4 atoms, 120 k-points): 5 s on 4 vCPUs (Intel Xeon 6975P-C).", "r²SCAN relaxation, 2 runs (4 atoms, 4 steps): 8 s (400 k-points) and 23 s (2,304 k-points) on 4 vCPUs.", "r²SCAN DFPT electron–phonon coupling with its ground state, Boltzmann resistivity and Eliashberg equations (4 atoms, 405 k-points, 15-point q-mesh, 7,680-point fine k- and q-mesh): 36 min on 16 vCPUs (Intel Xeon).", "r²SCAN DFPT electron–phonon coupling with its ground state, Boltzmann resistivity and Eliashberg equations (4 atoms, 288 k-points, 36-point q-mesh, 7,776-point fine k- and q-mesh): 8.4 min on 60 vCPUs (Intel Xeon).", "Together these used 18 vCPU-hours."]}}